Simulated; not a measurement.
{"formula": "NaTl2WF6", "space_group": "C2/m", "property": "electric field gradients and quadrupole couplings", "method": {"name": "r²SCAN+U (U = 3 eV on W)", "program": "dft", "known_error": "In our tests on 74 crystals, none a known magnet or with a U, 83 quadrupole couplings lay typically 10% from the measured ones, but small ones can be far off, and in four salts with nearly degenerate d orbitals Fe's Mössbauer splittings were mostly 1.6 to 3 times too large."}, "notes": ["The gradients are for atoms at rest. Vzz is the tensor's principal value of largest size. A coupling is the size of eQVzz/h, for the isotope's tabulated quadrupole moment Q (Stone, IAEA, INDC(NDS)-0833, 2021). A site's number counts its element's sites in the structure's order.", "Spin–orbit coupling is left out, which can move the gradients at and beside Tl and W. In our tests it moved some heavy elements' by next to nothing, and Bi's in Bi₂Se₃ by over half.", "We haven't compared a gradient at Tl and W with measurement, so the known error doesn't cover it.", "The gradients are those of the magnetic state, whose order, uneven filling of the orbitals or slight distortion can give a site a gradient or an asymmetry that the structure's symmetry forbids. Where it makes a site's atoms differ, the largest is given. An NQR line leaves out the hyperfine field of that order, which would split it.", "The remaining notes are on the crystal's structure and ground state.", "The gap in r²SCAN+U may be too narrow, but a U on Mo or W can also open a gap in a crystal that is really a metal.", "The magnetic orders were compared without spin–orbit coupling, which is strong on W, and can change which is lowest.", "r²SCAN+U can choose the wrong magnetic order, or give one to a crystal that really has none."], "caution": "Some of these results are doubtful; see the notes after them.", "values": {"sites": {"Na": {"Vzz_1e21_V_per_m2": 0.008, "asymmetry": 0.91, "Vzz_axis": "at 48° to its shortest bond (to F)", "isotope": "23Na", "quadrupole_coupling_size_MHz": 0.019, "highest_NQR_line_MHz": 0.011}, "Tl": {"Vzz_1e21_V_per_m2": -0.184, "asymmetry": 0.81}, "W": {"Vzz_1e21_V_per_m2": -0.64, "asymmetry": 0.99}, "F1": {"Vzz_1e21_V_per_m2": 6.88, "asymmetry": 0.01}, "F2": {"Vzz_1e21_V_per_m2": 6.87, "asymmetry": 0.0}}}, "structure": {"cell": {"a": 10.566, "b": 6.09, "c": 6.115, "beta": 125.29}, "sites": [["Na", "2a", 0, 0, 0], ["Tl", "4i", 0.251, 0, 0.7516], ["W", "2d", 0, 0.5, 0.5], ["F", "4i", 0.2597, 0, 0.2765], ["F", "8j", 0.0093, 0.261, 0.7508]], "relaxed_in": "r²SCAN+U (U = 3 eV on W)", "starting_structure": "a calculated one from the Alexandria database"}, "ground_state": {"method": "r²SCAN+U", "program": "dft", "energy_above_hull_meV_per_atom": 0, "magnetic_order": "ferromagnetic", "kind_of_order_is_decided_in_this_method": false}, "notes_on_the_results": {"notes": ["Where the asymmetry is near 1, Vzz's sign and axis say little.", "The remaining notes are on the crystal's structure and ground state.", "The crystal's relaxation began in space group P2_1/c with 20 atoms in the primitive cell, and ended within 0.03 Å of the higher symmetry of space group C2/m.", "The lowest calculated mixture of competing phases rests on the fitted energy of W, with which that metal's compounds are usually off by 0.1 eV for each of its atoms, and seldom by over 0.3. Alloys and other metal-rich compounds of W are left out in r²SCAN+U, and one of them might lower the mixture.", "The magnetic order is undecided, since the lowest states are too close to rank with confidence."]}, "run_times": {"this_property": ["r²SCAN+U single point with electric field gradients (20 atoms, 120 k-points, spin-polarised): 33 s on 16 vCPUs (Intel Xeon)."]}}